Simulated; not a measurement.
{"material": "amorphous Sr₀.₉Hf₀.₁O₁.₁ on Ge", "family": "amorphous insulators on silicon, germanium and other cubic channels", "design": {"channel": "Ge", "host": "Sr", "guest": "Hf", "share": 0.1, "nitrogen": 0}, "what": "one cell of amorphous Sr₀.₉Hf₀.₁O₁.₁", "formula": "Hf5Sr43O53", "method": "Quenched from the melt with the learned potential PET-MAD, which also gave the vibrations, and relaxed with its cell in r²SCAN (our DFT code). The gap with vibrations is from one snapshot, so its difference from the gap at rest is noisy. A gap is at Γ. It passes over one filled level for every 20 anions, and up to as many empty ones that are spread over fewer than ten atoms. Our DFT code is version 0.2.0, and VASP is version 6.6.1, in our patched build r10. PET-MAD gives forces in two ways, as the gradient of its energy and by a quicker direct prediction, which needn't agree with it. This cell was quenched with the gradient, and the glasses in the method's own check against measurements with the direct forces. The optical permittivity is from r²SCAN in VASP.", "check_against_measurements": {"summary": "This method failed its check, against internal photoemission from one group on 12 channels and photoemission from seven groups on silicon. Between channels, a change in the insulator's conduction edge over the channel's valence edge was 0.68 eV off (root mean square), where 0.5 was allowed and predicting no change gives 0.70. A change of insulator was 0.69 eV off for electrons, against 0.64, and 0.87 for holes, against 0.92. Without silica, both were about twice as far off as predicting no change. Against internal photoemission, the conduction edges of insulators other than silica lay 0.5 eV too low on silicon, on average, and 0.5 eV too high on germanium. Barriers for holes were 0.7 eV too high on average, and Al₂O₃'s and HfO₂'s on silicon 0.9 to 2.3 eV too high. Nine of the alloy channels weren't compared, SiGe among them. The channel's gap, which the barrier for electrons subtracts, is unchecked, as are the density, the permittivity and the bonds.", "properties": {}}, "caveats": ["By our own rule, a cell is partly crystallised if its cations' strongest Bragg peak is over half a perfect crystal's. Glassy ones have 0.15 to 0.4 of it, and some lie between.", "The hybrid's gaps of these glasses can miss those of real films by about 2 eV either way. Silica's is 9.9 eV against a measured 8.9 (Afanas'ev and Stesmans, 2000)."], "quench_ps": 13.8, "partly_crystallised": false, "density_g_cm3": 4.638, "optical_permittivity_zz": 3.267, "gap_ev": {"r2scan": 2.712, "hse06": 3.649, "dielectric_dependent_pbe0": 4.841, "dielectric_dependent_pbe0_with_vibrations": 4.564}, "cations": {"Hf": {"anions_around": 4.6, "median_bond_angstrom": 1.996}, "Sr": {"anions_around": 5.209, "median_bond_angstrom": 2.503}}, "largest_force_left_ev_angstrom": 0.039, "structure_from_learned_potential": {"lattice_angstrom": [[12.557, 0.0, 0.0], [0.0, 12.557, 0.0], [0.0, 0.0, 12.557]], "sites_fractional": [["Hf", 0.5966, 0.1639, 0.2908], ["Sr", 0.0507, 0.1497, 0.5241], ["Sr", 0.6787, 0.8358, 0.806], ["O", 0.5168, 0.8796, 0.9053], ["Sr", 0.8936, 0.9884, 0.3692], ["Sr", 0.4031, 0.587, 0.7609], ["O", 0.4979, 0.9128, 0.3932], ["Sr", 0.0688, 0.2587, 0.055], ["O", 0.777, 0.853, 0.4538], ["Sr", 0.9947, 0.5421, 0.5462], ["O", 0.074, 0.5613, 0.7209], ["Sr", 0.2161, 0.3812, 0.5693], ["Sr", 0.2658, 0.123, 0.6643], ["O", 0.2937, 0.0238, 0.2408], ["O", 0.2394, 0.202, 0.4966], ["Sr", 0.4852, 0.2797, 0.565], ["O", 0.5953, 0.137, 0.1217], ["Sr", 0.3829, 0.782, 0.9887], ["Hf", 0.161, 0.4994, 0.831], ["Hf", 0.8817, 0.8111, 0.5671], ["Sr", 0.9092, 0.0099, 0.7795], ["Sr", 0.1512, 0.8549, 0.5356], ["O", 0.7611, 0.9782, 0.9195], ["O", 0.7124, 0.0514, 0.3115], ["O", 0.0002, 0.7395, 0.4818], ["O", 0.6722, 0.3042, 0.279], ["O", 0.9269, 0.6174, 0.2083], ["Sr", 0.8423, 0.2005, 0.2198], ["Sr", 0.8283, 0.6569, 0.3772], ["O", 0.9142, 0.1317, 0.0616], ["Sr", 0.3245, 0.5882, 0.4355], ["Sr", 0.6397, 0.9932, 0.5065], ["Sr", 0.7548, 0.166, 0.9533], ["O", 0.4799, 0.5783, 0.9662], ["Sr", 0.3113, 0.3446, 0.3049], ["O", 0.2691, 0.9189, 0.8672], ["Sr", 0.3768, 0.1343, 0.1044], ["Sr", 0.563, 0.4513, 0.3829], ["O", 0.3065, 0.9597, 0.5908], ["Sr", 0.3528, 0.8464, 0.2642], ["O", 0.9295, 0.3594, 0.1607], ["O", 0.5528, 0.4748, 0.7706], ["Sr", 0.7897, 0.466, 0.2262], ["O", 0.7456, 0.8312, 0.133], ["O", 0.6319, 0.3497, 0.9278], ["O", 0.4434, 0.2129, 0.2656], ["O", 0.5505, 0.1498, 0.4464], ["Sr", 0.1411, 0.9744, 0.1519], ["Sr", 0.9668, 0.3193, 0.7604], ["Sr", 0.4315, 0.3241, 0.8489], ["O", 0.6529, 0.6159, 0.3191], ["O", 0.8765, 0.4684, 0.4025], ["Sr", 0.6576, 0.562, 0.6259], ["Sr", 0.8125, 0.6762, 0.0551], ["Sr", 0.8898, 0.942, 0.0671], ["O", 0.996, 0.9021, 0.242], ["O", 0.023, 0.3269, 0.5797], ["Sr", 0.6124, 0.9418, 0.0545], ["Sr", 0.1203, 0.758, 0.9486], ["O", 0.8235, 0.6595, 0.5823], ["O", 0.4931, 0.8073, 0.1456], ["O", 0.2094, 0.7919, 0.1198], ["Sr", 0.0789, 0.7329, 0.2821], ["O", 0.8292, 0.4439, 0.7076], ["Sr", 0.0368, 0.3814, 0.3294], ["O", 0.449, 0.635, 0.5872], ["O", 0.2523, 0.7648, 0.4059], ["Sr", 0.8258, 0.3261, 0.5057], ["O", 0.9401, 0.1894, 0.3808], ["Sr", 0.3662, 0.0723, 0.4079], ["Hf", 0.6187, 0.5184, 0.9181], ["O", 0.2416, 0.6066, 0.9132], ["Sr", 0.4366, 0.8198, 0.5452], ["O", 0.1957, 0.1115, 0.0147], ["Sr", 0.5551, 0.3397, 0.1096], ["O", 0.8635, 0.8297, 0.7237], ["O", 0.7077, 0.637, 0.8602], ["O", 0.9732, 0.6454, 0.9526], ["Sr", 0.4428, 0.9801, 0.7683], ["O", 0.573, 0.901, 0.6572], ["O", 0.6444, 0.3822, 0.5512], ["Sr", 0.3145, 0.4803, 0.0716], ["O", 0.3897, 0.407, 0.4666], ["O", 0.9727, 0.9579, 0.5531], ["O", 0.1558, 0.4969, 0.4349], ["O", 0.3868, 0.3125, 0.0283], ["Sr", 0.0247, 0.5091, 0.0823], ["O", 0.1003, 0.1031, 0.7665], ["O", 0.1681, 0.3981, 0.1729], ["Hf", 0.1566, 0.0239, 0.8917], ["O", 0.4356, 0.1784, 0.7302], ["O", 0.0391, 0.9351, 0.938], ["Sr", 0.5456, 0.6258, 0.1605], ["O", 0.4326, 0.4836, 0.2278], ["O", 0.6821, 0.5237, 0.0701], ["O", 0.8273, 0.1907, 0.776], ["Sr", 0.6914, 0.3243, 0.7397], ["O", 0.0781, 0.396, 0.915], ["Sr", 0.8869, 0.6219, 0.7791], ["Sr", 0.6449, 0.8368, 0.2941], ["O", 0.2811, 0.4282, 0.7568]]}, "structure_after_r2scan": {"lattice_angstrom": [[12.487, -0.192, -0.028], [-0.192, 12.599, 0.21], [-0.028, 0.21, 12.54]], "sites_fractional": [["Hf", 0.5949, 0.1509, 0.2807], ["Sr", 0.0552, 0.1457, 0.5311], ["Sr", 0.6719, 0.8269, 0.8046], ["O", 0.5016, 0.8566, 0.9015], ["Sr", 0.9002, 0.9877, 0.3708], ["Sr", 0.4092, 0.6026, 0.7667], ["O", 0.499, 0.9208, 0.3873], ["Sr", 0.0688, 0.2675, 0.0585], ["O", 0.7742, 0.8554, 0.4555], ["Sr", 0.0002, 0.5343, 0.5566], ["O", 0.0861, 0.6039, 0.7206], ["Sr", 0.2291, 0.3765, 0.576], ["Sr", 0.2618, 0.1068, 0.6689], ["O", 0.2879, 0.0238, 0.2412], ["O", 0.2457, 0.2004, 0.4991], ["Sr", 0.4915, 0.265, 0.5661], ["O", 0.5802, 0.1198, 0.1162], ["Sr", 0.3802, 0.7537, 0.005], ["Hf", 0.1591, 0.52, 0.83], ["Hf", 0.8776, 0.8074, 0.5669], ["Sr", 0.8923, 0.0106, 0.7771], ["Sr", 0.1505, 0.8348, 0.5465], ["O", 0.7478, 0.9776, 0.9148], ["O", 0.7165, 0.0459, 0.3042], ["O", 0.9924, 0.7361, 0.4777], ["O", 0.6776, 0.2886, 0.2628], ["O", 0.9286, 0.6166, 0.2098], ["Sr", 0.8476, 0.1983, 0.2216], ["Sr", 0.8284, 0.6477, 0.3823], ["O", 0.9039, 0.1393, 0.0535], ["Sr", 0.3336, 0.5868, 0.434], ["Sr", 0.6452, 0.9961, 0.5061], ["Sr", 0.7432, 0.1668, 0.9469], ["O", 0.4817, 0.5765, 0.9725], ["Sr", 0.3123, 0.3407, 0.3117], ["O", 0.2529, 0.9597, 0.8402], ["Sr", 0.371, 0.1374, 0.1018], ["Sr", 0.5683, 0.4179, 0.3728], ["O", 0.304, 0.9561, 0.5813], ["Sr", 0.3504, 0.8493, 0.2657], ["O", 0.9378, 0.3614, 0.1671], ["O", 0.5634, 0.4975, 0.7692], ["Sr", 0.7994, 0.4596, 0.2293], ["O", 0.737, 0.8224, 0.1305], ["O", 0.6325, 0.3571, 0.9257], ["O", 0.4456, 0.216, 0.2615], ["O", 0.5562, 0.1485, 0.4396], ["Sr", 0.1392, 0.9711, 0.1452], ["Sr", 0.9806, 0.304, 0.7663], ["Sr", 0.4333, 0.3328, 0.8395], ["O", 0.6449, 0.5977, 0.3491], ["O", 0.8838, 0.4636, 0.4071], ["Sr", 0.6284, 0.5703, 0.5836], ["Sr", 0.8194, 0.6766, 0.0529], ["Sr", 0.8787, 0.948, 0.0683], ["O", 0.9891, 0.9036, 0.236], ["O", 0.0343, 0.3242, 0.5824], ["Sr", 0.6011, 0.929, 0.048], ["Sr", 0.1179, 0.7686, 0.9382], ["O", 0.8118, 0.658, 0.5832], ["O", 0.4897, 0.7954, 0.1559], ["O", 0.2063, 0.7936, 0.1157], ["Sr", 0.0752, 0.7363, 0.2856], ["O", 0.8666, 0.4432, 0.7025], ["Sr", 0.0427, 0.3771, 0.3398], ["O", 0.4442, 0.6428, 0.5869], ["O", 0.2516, 0.7612, 0.4084], ["Sr", 0.8353, 0.3206, 0.5189], ["O", 0.9412, 0.1882, 0.3887], ["Sr", 0.3625, 0.072, 0.4073], ["Hf", 0.6211, 0.5239, 0.9242], ["O", 0.2447, 0.6171, 0.9189], ["Sr", 0.4331, 0.8263, 0.5416], ["O", 0.1848, 0.1197, 0.0153], ["Sr", 0.554, 0.339, 0.1068], ["O", 0.8551, 0.8299, 0.7219], ["O", 0.7195, 0.6427, 0.8793], ["O", 0.9806, 0.6434, 0.9511], ["Sr", 0.4439, 0.98, 0.7721], ["O", 0.5691, 0.9054, 0.6567], ["O", 0.6499, 0.3766, 0.5544], ["Sr", 0.3186, 0.4708, 0.0669], ["O", 0.4022, 0.4047, 0.4707], ["O", 0.9783, 0.9506, 0.5526], ["O", 0.1655, 0.491, 0.4403], ["O", 0.3881, 0.311, 0.0168], ["Sr", 0.036, 0.5166, 0.0887], ["O", 0.082, 0.1228, 0.7633], ["O", 0.1745, 0.3928, 0.1772], ["Hf", 0.1382, 0.0434, 0.8894], ["O", 0.4272, 0.1803, 0.732], ["O", 0.0281, 0.9402, 0.9373], ["Sr", 0.5575, 0.6208, 0.1755], ["O", 0.44, 0.471, 0.2213], ["O", 0.6841, 0.5196, 0.0786], ["O", 0.8173, 0.1944, 0.7675], ["Sr", 0.7065, 0.3534, 0.741], ["O", 0.08, 0.4085, 0.9149], ["Sr", 0.8853, 0.6219, 0.7771], ["Sr", 0.6473, 0.8456, 0.2959], ["O", 0.2786, 0.4492, 0.7607]]}, "run_times": ["r²SCAN and HSE06 on the channel's crystal in our DFT code (8 atoms): 44 s on 16 vCPUs (Intel Xeon).", "melt and quench of the insulator on the channel with PET-MAD, 10 runs (228 atoms): 1,097 to 1,557 s each on 16 vCPUs (AMD EPYC).", "r²SCAN relaxation of the stack in our DFT code, 10 runs (228 atoms): 439 to 788 s each on 16 vCPUs (AMD EPYC, Intel Xeon).", "melt, quench and vibrations of the glass with PET-MAD, on its energy's gradient, 6 runs (101 atoms): 2,494 to 2,676 s each on 4 vCPUs (AMD EPYC).", "r²SCAN relaxation of the glass in our DFT code, 6 runs (101 atoms): 129 to 634 s each on 16 vCPUs (AMD EPYC, Intel Xeon).", "levels of the glass in our DFT code, once with HSE06 and twice with dielectric-dependent PBE0, 6 runs (101 atoms): 382 to 730 s each on 16 vCPUs (AMD EPYC, Intel Xeon)."]}